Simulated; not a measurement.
{"formula": "Mg2TaNbN4", "space_group": "P2/m", "property": "optical response and colour of a metal", "method": {"name": "r²SCAN", "program": "dft", "known_error": "In our tests on 21 metals, its reflectance near 633 nm missed the measured one by 4 percentage points in the median, but by 19 to 28 in copper, TiN and AuAl₂, and in an earlier test by 38 in VN."}, "notes": ["The spectrum is that of independent particles, without local fields or spin–orbit coupling. The free electrons' damping isn't calculated, but taken as 0.1 eV. The transitions between bands are smeared by 0.1 eV, and their lifetimes, which would smooth peaks and dips, are left out.", "A reflectance is a flat surface's at normal incidence, and the colour is that of its mirror reflection in daylight. They and ε are means over polarisations. The film is free-standing and has that mean ε, and the sunlight is AM1.5G. The sphere is far smaller than the wavelength, and a value for a range is a mean over photon energy. The dip is the lowest clear local minimum from 390 to 750 nm, and its place is only rough.", "The lowest plasmon is taken as the first energy at which ε₁ rises through zero with an ε₂ under 2, or under 5 if that zero is sharp. The strongest peak of energy loss can lie far higher."], "structure": {"cell": {"a": 5.285, "b": 3.049, "c": 5.457, "beta": 108.79}, "sites": [["Mg", "1a", 0, 0, 0], ["Mg", "1e", 0.5, 0.5, 0], ["Ta", "1f", 0, 0.5, 0.5], ["Nb", "1g", 0.5, 0, 0.5], ["N", "2m", 0.2439, 0, 0.7424], ["N", "2n", 0.248, 0.5, 0.255]], "relaxed_in": "r²SCAN", "starting_structure": "a calculated one from the Alexandria database"}, "values": {"unscreened_plasma_energy_of_free_electrons_eV": 5.19, "least_unscreened_plasma_energy_over_polarisations_eV": 2.67, "polarisation_of_plasmon_and_onset": "in the direction in which the crystal conducts best", "lowest_plasmon_eV": 2.03, "interband_onset_eV": null, "width_of_clear_window_above_plasmon_eV": 0.3, "reflectance_percent": {"450 nm": 30, "550 nm": 13, "633 nm": 35, "650 nm": 44}, "permittivity_at_633_nm": {"ε1": 1.3, "ε2": 0.76}, "dip_in_reflectance": {"wavelength_nm": 580, "reflectance_percent": 8}, "interband_ε2": {"0.5 eV": 3.6, "0.75 eV": 0.86, "1 eV": 0.43, "1.25 eV": 0.35, "1.5 eV": 0.39, "2 eV": 0.39, "3 eV": 7.4, "5 eV": 3.2}, "colour_CIELAB": {"L*": 47, "a*": 20, "b*": -23, "C*": 31}, "sunlight_absorbed_by_an_opaque_piece_percent": 50, "daylight_through_a_10_nm_film_percent": 86, "width_of_hyperbolic_range_eV": 0.87, "absorption_of_a_small_sphere_in_water_um2_per_um3": {"400 to 700 nm": 16, "700 to 1350 nm": 13}, "mean_interband_ε2_from_800_to_2500_nm": 0.78}, "ground_state": {"method": "r²SCAN", "program": "dft", "energy_above_hull_meV_per_atom": 105, "magnetic_order": "none"}, "notes_on_the_results": {"notes": ["The free electrons' plasma energy is 5.19 eV (6.1 along b, 6.0 along a and 2.7 perpendicular to the ab plane). The plasmon is given for light polarised in the direction in which the crystal conducts best. With the transitions between bands, the lowest plasmon lies at 2.03 eV, where that polarisation's ε₁ rises through zero and ε₂, with the free electrons' part, is 0.81.", "Up to 8 eV, the mean ε₂ of the transitions between bands has a local peak of 7.6 at 3.0 eV. For light polarised in the direction in which the crystal conducts best, the ε₂ of the transitions between bands is already over 1 at 0.3 eV, the lowest energy that is looked at, so no onset is given. But it falls under 1 higher up. Counting only energies below 5 eV, it stays there longest from 0.63 eV, and that stretch ends at 2.34 eV. It stays under 1 from the plasmon up to 2.34 eV, which is a clear window of 0.30 eV.", "At 633 nm, by axis, ε is −1.0 + 0.89i along b, −0.88 + 1.1i along a and 5.8 + 0.30i perpendicular to the ab plane. Depending on the polarisation, the reflectance runs from 17 to 48%, a contrast of 31 points.", "Between 0.5 and 5 eV, a small sphere of it in water absorbs with its most prominent peak at 1.78 eV, where its cross-section for each volume is 105 μm² per μm³ and ε is −3.5 + 1.2i for the polarisation that absorbs most. The sphere's plasmon needs ε₁ near −3.5 and a small ε₂.", "From 1.09 eV to 1.96 eV the crystal is hyperbolic: ε₁ is negative for one polarisation and positive for another, and in both larger in size than ε₂. The loss matters least at 1.40 eV, where ε is −12 + 1.7i along b and 3.5 + 0.52i perpendicular to the ab plane. Its lower end is set by the positive ε₁, and just beyond it ε is 0.75 + 0.86i perpendicular to the ab plane. Its upper end is set by the negative ε₁, and just beyond it ε is −0.84 + 0.88i along b."]}, "run_times": {"this_property": ["r²SCAN single point with independent-particle optics (8 atoms, 686 k-points, 73 bands, k·p interpolation between the k-points): 3.3 min on 4 vCPUs (Intel Xeon)."]}}